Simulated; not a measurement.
{"formula": "La2Zr2O5Te2", "space_group": "I4/mmm", "property": "refractive index and optical absorption", "method": {"name": "r²SCAN with spin–orbit coupling, by independent particles, with the shift that would give HSE06's gap without the coupling, and without excitons, local fields or phonons", "program": "dft", "known_error": "In our tests it missed 15 measured gaps of compounds of Tl, Pb or Bi by 0.4 eV on average, mostly too low, and eight refractive indices were 4% too high."}, "notes": ["Each transition is smeared by 0.1 eV, which limits how well an onset is placed.", "r²SCAN misplaces the f levels of La, so the transitions from or to them are unreliable.", "The onsets share the error of HSE06's gap. In our tests on 150 semiconductors to which it gave 1 to 4 eV, HSE06 missed the measured gap by 0.3 eV on average, and was up to about 1 eV too narrow in ionic ones.", "The remaining notes are on the crystal's structure and ground state.", "The gap in r²SCAN+rVV10 is typically 20 to 30% too narrow, by our tests.", "With spin–orbit coupling a gap in r²SCAN+rVV10 is usually too narrow, so it needn't be nearer the real one than the gap without."], "caution": "Some of these results are doubtful; see the notes after them.", "structure": {"cell": {"a": 4.111, "c": 26.722}, "sites": [["La", "4e", 0, 0, 0.3493], ["Zr", "4e", 0, 0, 0.0728], ["O", "2a", 0, 0, 0], ["O", "8g", 0, 0.5, 0.0914], ["Te", "4e", 0, 0, 0.2009]], "relaxed_in": "r²SCAN+rVV10", "starting_structure": "a calculated one from the Alexandria database"}, "values": {"refractive_index_at_long_wavelengths": 2.48, "electronic_permittivity": 6.17, "refractive_index_at_589_nm": 2.75, "refractive_index_at_589_nm_by_polarisation": {"across c": 2.8, "along c": 2.65}, "birefringence_at_long_wavelengths": 0.034, "birefringence_at_589_nm": 0.15, "abbe_number": null, "onset_of_direct_absorption_at_1_per_μm_eV": 2.05, "onset_above_band_gap_eV": 0.6, "onset_of_direct_absorption_at_10_per_μm_eV": 3.26, "direct_absorption_at_589_nm_per_μm": 1.6, "efficiency_of_an_ideal_solar_cell_0.5_μm_thick_by_direct_absorption_percent": 15.2}, "ground_state": {"method": "r²SCAN+rVV10", "program": "dft", "energy_above_hull_meV_per_atom": 99, "magnetic_order": "none"}, "notes_on_the_results": {"notes": ["Every transition is moved up by 0.53 eV, which without the coupling would make the least direct gap 1.73 eV, as in HSE06. The coupling narrows r²SCAN's least direct gap by 0.28 eV, to 0.92 eV, which the shift makes 1.46 eV. It narrows r²SCAN's band gap by 0.28 eV, and the same change turns the 1.73 eV in HSE06 into 1.46 eV.", "Direct absorption that is under 1 per μm, but can still matter in a thick piece, begins at the least direct gap of 1.46 eV. The absorption at 589 nm is rough: near that height above the edge, a sum on this k-mesh without the coupling can give over three times the converged absorption. The absorption that is given below without the coupling is the converged one.", "Some polarisation reaches 1 per μm at 2.03 eV, and at 2.86 eV all of them do, a spread of 0.83 eV. By axis, it is first reached at 2.03 eV across c and 2.86 eV along c.", "Up to 8 eV, the mean ε₂, smoothed by 0.1 eV, has peaks of 7.2 at 4.4 eV and 7.0 at 6.9 eV.", "Light of 589 nm lies above the direct gap, so the index there is the real part of a complex one, which we haven't tested and which can change fast with the wavelength. The mean index rises by 0.1320 from 656 to 486 nm, for an Abbe number of 13.3, which doesn't count, since the crystal absorbs at or near those wavelengths.", "Sunlight (AM1.5G) offers 30.6 mA/cm² above the band gap of 1.46 eV, of which a film 500 nm thick on a mirror, with no reflection at its front, absorbs 14.5. With only the radiative loss of a perfect absorber with that gap, a film's efficiency would be 15.2%.", "Without the coupling, by the same functional and shift, absorption would reach 1 per μm at 2.29 eV, which is 0.56 eV above its band gap of 1.73 eV; the spread between polarisations would be 0.70 eV; at 589 nm the absorption would be 0.13 per μm and the index 2.71; a film's efficiency would be 13.7%."]}, "run_times": {"this_property": ["r²SCAN single point, 2 runs (11 atoms): 7 s (49 k-points) and 10 s (243 k-points) on 4 vCPUs (AMD EPYC).", "r²SCAN single point with band energies, 2 runs (11 atoms, 49 k-points): 7 s (bands at 3 k-points) and 13 s (bands at 44 k-points) on 4 vCPUs (AMD EPYC).", "HSE06 single point with band energies (11 atoms, 81 k-points, bands at 1 k-point): 17 s on 16 vCPUs (AMD EPYC).", "r²SCAN+SOC single point with band energies (11 atoms, 49 k-points, with a search for the band edges over many further k-points): 14 s on 16 vCPUs (AMD EPYC).", "r²SCAN+SOC single point with independent-particle optics (11 atoms, 144 k-points, 9,216-point k-mesh for the optics, 264 bands): 14 min on 16 vCPUs (AMD EPYC).", "r²SCAN single point with independent-particle optics (11 atoms, 144 k-points, 9,216-point k-mesh for the optics, 132 bands): 75 s on 16 vCPUs (AMD EPYC).", "r²SCAN single point with independent-particle optics (11 atoms, 100 k-points, 50-point k-mesh for the optics, 132 bands, k·p interpolation between the k-points): 39 s on 4 vCPUs (AMD EPYC).", "Together these used 4.2 vCPU-hours."]}}